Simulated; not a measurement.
{"formula": "FeSi2", "space_group": "P4/mmm", "property": "Bader charges", "method": {"name": "r²SCAN, with Bader's analysis of the density", "program": "our DFT code", "known_error": "In our tests on over 100 crystals, our DFT code's and VASP's mean charges of an element differed by 0.01 e in the median, and by about 0.3 e at most, in perchlorates, where our DFT code's match a calculation with all the electrons."}, "notes": ["A Bader charge is not an oxidation state: in a salt it's usually smaller, and in an alloy it also counts how the atoms share the space.", "Our own script averages the atoms' charges, and gives any maximum of the density on a bond between two like atoms of a non-metal or metalloid to those atoms.", "Electrons between the atoms, as in an electride, count as an atom's unless the density has a maximum there.", "The remaining notes are on the crystal's structure and ground state.", "A real form can lie above another if it is made at high pressure or temperature. DFT can also misrank two forms, as r²SCAN puts rutile above anatase, and hcp Co above bcc.", "r²SCAN puts the magnetic metals Cr, Fe and Co too low in energy beside many of their compounds, so one that has been made can seem unstable, most of all where that element is among its competing phases."], "caution": "The crystal's structure or ground state is in some doubt; see the notes after the results.", "values": {"mean_charges_e": {"Fe": -0.55, "Si": 0.27}, "mean_basin_volumes_Å3": {"Fe": 11.2, "Si": 12.8}}, "structure": {"cell": {"a": 2.684, "c": 5.102}, "sites": [["Fe", "1a", 0, 0, 0], ["Si", "2h", 0.5, 0.5, 0.2708]], "relaxed_in": "r²SCAN", "starting_structure": "a calculated one from the Materials Project"}, "ground_state": {"method": "r²SCAN", "program": "our DFT code", "energy_above_hull_meV_per_atom": 71, "magnetic_order": "ferromagnetic", "kind_of_order_is_decided_in_this_method": false}, "notes_on_the_results": {"notes": ["The remaining notes are on the crystal's structure and ground state.", "The crystal lies 71 meV per atom above another structure of this formula, a measured one (COD 2106045) in space group Cmce.", "The magnetic order is undecided, since the lowest states are too close to rank with confidence. DFT often gives a metal weak moments that the real one lacks, so this one's may not be real."]}, "run_times": {"this_property": ["Our DFT code, r²SCAN single point with Bader charges (3 atoms, 6,400 k-points, spin-polarised): 82 s on 4 vCPUs (Intel Xeon)."]}}